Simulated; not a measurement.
{"formula": "C19H17NS", "space_group": "P-1", "property": "Bader charges", "method": {"name": "r²SCAN+rVV10, with Bader's analysis of the density", "program": "our DFT code", "known_error": "In our tests on over 100 crystals, our DFT code's and VASP's mean charges of an element differed by 0.01 e in the median, and by about 0.3 e at most, in perchlorates, where our DFT code's match a calculation with all the electrons."}, "notes": ["Sites are numbered by element in the order of the structure's list, and are given only where an element's atoms differ by 0.05 e or more.", "A Bader charge is not an oxidation state: in a salt it's usually smaller, and in an alloy it also counts how the atoms share the space.", "Our own script averages the atoms' charges, and gives any maximum of the density on a bond between two like atoms of a non-metal or metalloid to those atoms.", "The remaining notes are on the crystal's structure and ground state.", "In a crystal of molecules, the gap in r²SCAN+rVV10 was typically 35 to 45% narrower than by G₀W₀ in our tests."], "structure": {"cell": {"a": 8.882, "b": 8.688, "c": 10.601, "alpha": 84.67, "beta": 73.25, "gamma": 63.49}, "sites": [["C", "2i", 0.0137, 0.1832, 0.3301], ["C", "2i", 0.0233, 0.3356, 0.2872], ["C", "2i", 0.113, 0.537, 0.7563], ["C", "2i", 0.1314, 0.84, 0.669], ["C", "2i", 0.1512, 0.7187, 0.2061], ["C", "2i", 0.1771, 0.7041, 0.3308], ["C", "2i", 0.1973, 0.0971, 0.9715], ["C", "2i", 0.235, 0.9584, 0.8921], ["C", "2i", 0.26, 0.5848, 0.1127], ["C", "2i", 0.2607, 0.5585, 0.7522], ["C", "2i", 0.2722, 0.7103, 0.7084], ["C", "2i", 0.3098, 0.174, 0.9467], ["C", "2i", 0.3093, 0.5571, 0.3622], ["C", "2i", 0.3855, 0.8945, 0.7859], ["C", "2i", 0.3925, 0.4375, 0.1441], ["C", "2i", 0.4186, 0.421, 0.2693], ["C", "2i", 0.4319, 0.7392, 0.6999], ["C", "2i", 0.4625, 0.1089, 0.8432], ["C", "2i", 0.5001, 0.9701, 0.7645], ["H", "2i", 0.0473, 0.833, 0.182], ["H", "2i", 0.1204, 0.081, 0.362], ["H", "2i", 0.0807, 0.1447, 0.0543], ["H", "2i", 0.1052, 0.4195, 0.7941], ["H", "2i", 0.1363, 0.3541, 0.2868], ["H", "2i", 0.0941, 0.8069, 0.4054], ["H", "2i", 0.1362, 0.9606, 0.6379], ["H", "2i", 0.1465, 0.899, 0.9137], ["H", "2i", 0.214, 0.3294, 0.5742], ["H", "2i", 0.2418, 0.5944, 0.0148], ["H", "2i", 0.2789, 0.2816, 1.0094], ["H", "2i", 0.3058, 0.1149, 0.5455], ["H", "2i", 0.3284, 0.5485, 0.4596], ["H", "2i", 0.3674, 0.4559, 0.7832], ["H", "2i", 0.3801, 0.0814, 0.3148], ["H", "2i", 0.4771, 0.3343, 0.0701], ["H", "2i", 0.4453, 0.8357, 0.1757], ["N", "2i", 0.305, 0.2285, 0.5115], ["S", "2i", 0.4923, 0.7833, 0.5189]], "relaxed_in": "r²SCAN+rVV10", "starting_structure": "a measured one from the Crystallography Open Database"}, "values": {"mean_charges_e": {"C": -0.04, "H": 0.1, "N": -1.25, "S": 0.42}, "charges_of_unlike_sites_e": {"H1": 0.05, "H2": 0.04, "H3": 0.05, "H4": 0.06, "H5": 0.08, "H6": 0.04, "H7": 0.04, "H8": 0.04, "H9": 0.41, "H10": 0.05, "H11": 0.05, "H12": 0.42, "H13": 0.08, "H14": 0.06, "H15": 0.07, "H16": 0.06, "H17": 0.05}, "mean_basin_volumes_Å3": {"C": 10.8, "H": 6.1, "N": 16.5, "S": 22.6}}, "ground_state": {"method": "r²SCAN+rVV10", "program": "our DFT code", "energy_above_hull_meV_per_atom": 176, "magnetic_order": "none"}, "notes_on_the_results": {"notes": ["The remaining notes are on the crystal's structure and ground state.", "Its volume ends 7% smaller than in the measured structure from which it began. The calculation leaves out thermal and zero-point expansion."]}, "run_times": {"this_property": ["Our DFT code, r²SCAN+rVV10 single point with Bader charges (76 atoms, 75 k-points): 58 s on 16 vCPUs (Intel Xeon)."]}}